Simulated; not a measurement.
{"formula": "BaSbO2Cl", "space_group": "Cmcm", "property": "band gap", "method": {"name": "HSE06, without phonons or spin–orbit coupling, but for the values that name the coupling", "program": "dft", "known_error": "In our tests on 31 oxides and halides of Zn, Cd, Ga, In, Ge, Sn or Sb, HSE06's gap was nearly always narrower than the measured one, by 0.55 eV on average."}, "notes": ["HSE06's band edges were sought on its k-mesh, at points where the ground state's bands lie at or near their edges, and where its own levels pointed to a narrower gap. So a place that symmetry doesn't fix is usually taken from those bands, and is only rough.", "The change that spin–orbit coupling makes to the gap is from HSE06 made self-consistent with it.", "Coordinates of k are in the reciprocal axes of the conventional cell."], "values": {"band_gap_eV": 3.98, "gap_type": "indirect, but nearly direct", "valence_top_at": "zone-boundary point k = (0.5, 0.5, 0)", "conduction_bottom_at": "near k = (0.33, 0, 0)", "least_direct_gap_eV": 3.99, "least_direct_gap_at": "near k = (0.39, 0.03, 0)", "band_gap_with_spin_orbit_eV": 3.96, "least_direct_gap_with_spin_orbit_eV": 3.97}, "structure": {"cell": {"a": 5.88, "b": 12.924, "c": 5.544}, "sites": [["Ba", "4c", 0, 0.1278, 0.25], ["Sb", "4c", 0, 0.4311, 0.25], ["O", "8e", 0.2837, 0, 0], ["Cl", "4c", 0, 0.7518, 0.25]], "relaxed_in": "r²SCAN", "starting_structure": "a measured one from the Crystallography Open Database"}, "ground_state": {"method": "r²SCAN", "program": "dft", "energy_above_hull_meV_per_atom": 0, "band_gap_eV": 3.34, "band_gap_with_spin_orbit_eV": 3.32, "magnetic_order": "none"}, "run_times": {"this_property": ["HSE06 single point with band energies, 2 runs (10 atoms): 13 s (3×3×3 k-mesh, bands at 5 k-points) and 17 s (36 k-points, bands at 3 k-points) on 16 vCPUs (AMD EPYC).", "HSE06+SOC single point with band energies (10 atoms, 3×3×3 k-mesh, bands at 5 k-points): 77 s on 16 vCPUs (AMD EPYC).", "Together these used 29 vCPU-minutes."]}}